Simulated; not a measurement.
{"material": "amorphous Y₄₀Al₃₅Si₂₅ oxide", "family": "silicate, aluminate and oxynitride glasses", "design": {"Al": 35, "Mg": 0, "Sr": 0, "La": 0, "Y": 40, "Sc": 0, "Ta": 0, "Ti": 0, "nitrogen": 0}, "nominal_atomic_percent": {"Y": 15.24, "Al": 13.33, "Si": 9.52, "O": 61.91}, "method": "A learned potential (a NEP fitted to r²SCAN) cooled 16 melts of about 399 atoms from 3530 K at 7 K/ps in LAMMPS. Anions were kept from pairing in the melts, and any percentage of N in the name is of the anions. The densities and neighbours are the potential's, at 300 K, over the 16 that stayed amorphous. The mean coordination counts the anions around a cation, which lie within 2.4 Å of Al, 2.1 Å of Si and 3 Å of Y. The neighbours are counted in the same way. The rest are means over small cells, which the potential quenched faster. r²SCAN in the DFT code relaxed the atoms without spin, in a cell whose volume the potential had set, and HSE06 was run on the result. A gap lies between a cell's highest filled and lowest empty levels at Γ, so tail and defect states count. The formation energy is from the elements' crystals and O₂ and N₂ molecules, with no correction. The quench is many orders of magnitude faster than any real melt's, and the glass has no hydrogen or pores, so a deposited film may be denser or lighter. This composition may crystallise or unmix when it is really melted.", "check_against_measurements": {"summary": "This method's density was compared with 56 measurements on bulk silicate, aluminate and oxynitride glasses, of which 23 were new after the potential's last refit. It was 4% low on average and 11% low at worst, in the only glass with Ta, and a change between two glasses was off by 3.7% (root mean square). Only one glass had Ti, and every one with nitrogen also had Mg, Sr, Sc, Y or La. The number density is the same quantity over the known mean mass, so it has the same errors. No deposited film was compared, and nor was any gap, formation energy or coordination number.", "properties": {"density": {"bar": "met", "least_change_taken_as_resolved": "8%"}, "number density": {"bar": "met", "least_change_taken_as_resolved": "8%"}}}, "density_g_per_cm3": {"mean": 3.767, "standard_error": 0.013}, "atoms_per_nm3": {"mean": 76.307, "standard_error": 0.251}, "mean_coordination": {"mean": 5.142, "standard_error": 0.015}, "formation_energy_ev_per_atom": {"mean": -3.354, "standard_error": 0.012}, "r2scan_gap_ev": {"mean": 4.45, "standard_error": 0.08}, "hse06_gap_ev": {"mean": 5.514, "standard_error": 0.077}, "each_glass_density_g_per_cm3": [3.724, 3.777, 3.762, 3.809, 3.82, 3.815, 3.766, 3.746, 3.79, 3.664, 3.721, 3.819, 3.747, 3.856, 3.744, 3.706], "neighbours": {"Al": {"O": {"number": 4.267, "distance_angstrom": 1.803}}, "Si": {"O": {"number": 4.01, "distance_angstrom": 1.637}}, "Y": {"O": {"number": 6.616, "distance_angstrom": 2.372}}}, "small_cells": {"asked": 6, "relaxed": 6, "with_hse06": 6, "whose_relaxation_ended_early": 0, "with_crystalline_order": 0}, "run_times": ["a learned potential's quench at 7 K/ps in LAMMPS, 4 melts to a run, 4 runs (399 atoms): 4,811 to 4,878 s each on 4 vCPUs (AMD EPYC).", "a learned potential's quench of 6 small cells in LAMMPS (79 atoms): 283 s on 4 vCPUs (AMD EPYC).", "r²SCAN relaxation, 6 runs (79 to 81 atoms): 22 to 69 s each on 16 vCPUs (AMD EPYC, Intel Xeon).", "r²SCAN single point, 6 runs (79 to 81 atoms): 6 to 12 s each on 16 vCPUs (AMD EPYC).", "HSE06 single point, 6 runs (79 to 81 atoms): 18 to 23 s each on 16 vCPUs (AMD EPYC)."]}